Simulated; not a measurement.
{"formula": "BaFe2Si2O7", "space_group": "P2_1/c", "property": "electric field gradients and quadrupole couplings", "method": {"name": "r²SCAN+U (U = 2.5 eV on Fe)", "program": "dft", "known_error": "In our tests on 74 crystals, none a known magnet or with a U, 83 quadrupole couplings lay typically 10% from the measured ones, but small ones can be far off, and in four salts with nearly degenerate d orbitals Fe's Mössbauer splittings were mostly 1.6 to 3 times too large."}, "notes": ["The gradients are for atoms at rest. Vzz is the tensor's principal value of largest size. A coupling is the size of eQVzz/h, for the isotope's tabulated quadrupole moment Q (Stone, IAEA, INDC(NDS)-0833, 2021). A site's number counts its element's sites in the structure's order.", "The gradients are those of the magnetic state, whose order, uneven filling of the orbitals or slight distortion can give a site a gradient or an asymmetry that the structure's symmetry forbids. Where it makes a site's atoms differ, the largest is given. An NQR line leaves out the hyperfine field of that order, which would split it.", "The remaining notes are on the crystal's structure and ground state.", "In our tests on oxides, the gap in r²SCAN with a U missed measured ones by 0.5 eV on average, and was about as often too wide as too narrow.", "r²SCAN+U can choose the wrong magnetic order, or give one to a crystal that really has none."], "caution": "Some of these results are doubtful; see the notes after them.", "structure": {"cell": {"a": 7.519, "b": 13.752, "c": 7.115, "beta": 118.43}, "sites": [["Ba", "4e", 0.0135, 0.1446, 0.207], ["Fe", "4e", 0.461, 0.0038, 0.2067], ["Fe", "4e", 0.4961, 0.7433, 0.3046], ["Si", "4e", 0.2235, 0.1076, 0.7967], ["Si", "4e", 0.2219, 0.6161, 0.8794], ["O", "4e", 0.0103, 0.6213, 0.9015], ["O", "4e", 0.2187, 0.5163, 0.7616], ["O", "4e", 0.2237, 0.7107, 0.7421], ["O", "4e", 0.2452, 0.1848, 0.9789], ["O", "4e", 0.2733, -0.0034, 0.8851], ["O", "4e", 0.3739, 0.1283, 0.6954], ["O", "4e", 0.4114, 0.6229, 0.1195]], "relaxed_in": "r²SCAN+U (U = 2.5 eV on Fe)", "starting_structure": "a calculated one from the Materials Project"}, "values": {"sites": {"Ba": {"Vzz_1e21_V_per_m2": -9.92, "asymmetry": 0.53, "isotope": "137Ba", "quadrupole_coupling_size_MHz": 56.6, "highest_NQR_line_MHz": 29.6}, "Fe1": {"Vzz_1e21_V_per_m2": -15.1, "asymmetry": 0.99}, "Fe2": {"Vzz_1e21_V_per_m2": -8.67, "asymmetry": 0.29}, "Si1": {"Vzz_1e21_V_per_m2": 1.96, "asymmetry": 0.68}, "Si2": {"Vzz_1e21_V_per_m2": 2.58, "asymmetry": 0.7}, "O1": {"Vzz_1e21_V_per_m2": 6.91, "asymmetry": 0.52, "Vzz_axis": "at 28° to its shortest bond (to Si)", "isotope": "17O", "quadrupole_coupling_size_MHz": 4.28, "highest_NQR_line_MHz": 1.22}, "O2": {"Vzz_1e21_V_per_m2": 3.78, "asymmetry": 0.53, "Vzz_axis": "at 20° to its shortest bond (to Si)", "isotope": "17O", "quadrupole_coupling_size_MHz": 2.34, "highest_NQR_line_MHz": 0.668}, "O3": {"Vzz_1e21_V_per_m2": 4.21, "asymmetry": 0.5, "Vzz_axis": "at 20° to its shortest bond (to Si)", "isotope": "17O", "quadrupole_coupling_size_MHz": 2.61, "highest_NQR_line_MHz": 0.748}, "O4": {"Vzz_1e21_V_per_m2": 4.23, "asymmetry": 0.41, "Vzz_axis": "at 13° to its shortest bond (to Si)", "isotope": "17O", "quadrupole_coupling_size_MHz": 2.62, "highest_NQR_line_MHz": 0.761}, "O5": {"Vzz_1e21_V_per_m2": 3.87, "asymmetry": 0.54, "Vzz_axis": "at 18° to its shortest bond (to Si)", "isotope": "17O", "quadrupole_coupling_size_MHz": 2.4, "highest_NQR_line_MHz": 0.684}, "O6": {"Vzz_1e21_V_per_m2": -3.4, "asymmetry": 0.92, "Vzz_axis": "at 81° to its shortest bond (to Si)", "isotope": "17O", "quadrupole_coupling_size_MHz": 2.11, "highest_NQR_line_MHz": 0.564}, "O7": {"Vzz_1e21_V_per_m2": -5.19, "asymmetry": 0.71, "Vzz_axis": "at 89° to its shortest bond (to Si)", "isotope": "17O", "quadrupole_coupling_size_MHz": 3.21, "highest_NQR_line_MHz": 0.892}}}, "ground_state": {"method": "r²SCAN+U", "program": "dft", "energy_above_hull_meV_per_atom": 0, "magnetic_order": "ferrimagnetic"}, "notes_on_the_results": {"notes": ["By Löwdin's projections, O1's p orbital along the axis of Vzz holds 1.60 electrons, and the two across it 1.78 each on average; O4's p orbital along the axis of Vzz holds 1.66 electrons, and the two across it 1.77 each on average; O7's p orbital along the axis of Vzz holds 1.83 electrons, and the two across it 1.71 each on average. These counts move charge from anions to cations, so they compare only between sites with like neighbours, and to about 0.03 electron. In our tests an imbalance of under 0.2 electron followed the gradient poorly.", "Where the asymmetry is near 1, Vzz's sign and axis say little.", "The remaining notes are on the crystal's structure and ground state.", "Its opposed Fe moments are equal, as in an antiferromagnet, and it counts as ferrimagnetic only because no symmetry relates their sites.", "The electrons with a U may settle in several states, and this is the lowest that a search found in this cell."]}, "run_times": {"this_property": ["r²SCAN+U single point with electric field gradients (48 atoms, 80 k-points, spin-polarised): 3.9 min on 16 vCPUs (Intel Xeon).", "r²SCAN+U single point (48 atoms, 80 k-points, spin-polarised): 6.2 min on 16 vCPUs (Intel Xeon).", "Together these used 2.7 vCPU-hours."]}}